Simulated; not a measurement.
{"material": "In₂Se₃-oct on PtSe₂", "family": "stacked monolayers of unlike semiconductors", "design": {"first": "PtSe2", "second": "In2Se3-oct"}, "what": "The band offsets of one monolayer on another. The barrier for an electron is the second sheet's conduction edge less the first's, and for a hole the first's valence edge less the second's. Where a sheet's two faces are of different elements, the one named last faces the other sheet. A polar sheet's free structure may be given either way up. No sheet's stability was tested. Structures are Cartesian, in Å.", "method": "Each free sheet is relaxed in r²SCAN+rVV10 within its structure type, after a rough relaxation in PBEsol. Its band edges against the vacuum are HSE06's, with r²SCAN's shift by spin–orbit coupling. A slightly strained common cell, relaxed in r²SCAN+rVV10, adds the dipole that joining makes. It stands for a twisted or incommensurate stack, on which the spacing and binding depend. The sheets' mixing of states and screening of each other are left out, as are excitons, and an alloy is one ordered cell. All is in VASP, without spin polarisation.", "check_against_measurements": {"summary": "No barrier for electrons was scored against a measurement in this family. Five between dichalcogenides of Mo, W or Pt were missed by 0.07 eV on average (Baranowski 2017, Li 2021, Catanzaro 2023, Zhao 2024, Zhang 2025). The one that was found for another sheet, from MoS₂ into BN, is converted from two measurements for holes that disagree (Xing 2020, Huberich 2026), and the calculation is 1.3 eV under their mean. The barrier for holes failed its check, mostly through doubtful measurements that it missed by up to 2.8 eV, as from WSe₂ into SnS₂ (Zribi 2019). It was 0.4 to 0.5 eV too small into BN from three dichalcogenides (Ulstrup 2019, Sushko 2020, Magorrian 2022), and 0.4 too large from MoSe₂ into PbI₂ (Xiao 2020). From WS₂ into GaS it is 0.97 eV, against 0.58 for stoichiometric GaS and 0.92 for a sulphur-poor film (Lu 2021). The least change below is a guess from those misses. No binding energy was checked.", "properties": {"barrier for electrons": {"bar": "unchecked", "least_change_taken_as_resolved": "0.6 eV"}}, "failed": {"barrier for holes": "an error in a change of 1.12 eV, against a bar of 0.35 and 1.07 for predicting no change, mostly through three doubtful measurements among nine"}}, "first": {"name": "PtSe2", "formula": "PtSe2", "structure_type": "octahedra, like CdI₂", "edges_against_the_facing_vacuum_eV": {"r2SCAN": {"valence": -5.928, "conduction": -4.34}, "HSE06": {"valence": -6.099, "conduction": -4.167}, "HSE06_with_spin_orbit_shift": {"valence": -5.895, "conduction": -4.154}}, "edges_in_this_cell's_zone": ["Γ", "0.49 Å⁻¹ from Γ"], "gap_eV": 1.741, "least_direct_gap_eV": 2.075, "vacuum_rise_from_far_to_facing_side_eV": 0.0, "before_relaxing": {"symbols": ["Se", "Pt", "Se"], "cell": [[3.6608, 0.0, 0.0], [-1.8304, 3.170346, 0.0], [0.0, 0.0, 16.888908]], "positions": [[-0.0, 2.113564, 7.0], [0.0, 0.0, 8.444454], [1.8304, 1.056782, 9.888908]]}, "relaxed": {"symbols": ["Se", "Pt", "Se"], "cell": [[3.688999, 0.0, 0.0], [-1.844499, 3.194767, 0.0], [0.0, 0.0, 16.65252]], "positions": [[-0.0, 2.129845, 7.0], [-0.0, 0.0, 8.32626], [1.844499, 1.064922, 9.65252]]}}, "second": {"name": "In2Se3-oct", "formula": "In2Se3", "structure_type": "the polar α form, whose octahedral In is nearer the other sheet for oct, and whose tetrahedral In for tet", "edges_against_the_facing_vacuum_eV": {"r2SCAN": {"valence": -6.705, "conduction": -5.499}, "HSE06": {"valence": -6.989, "conduction": -5.432}, "HSE06_with_spin_orbit_shift": {"valence": -6.934, "conduction": -5.43}}, "edges_in_this_cell's_zone": ["Γ", "Γ"], "gap_eV": 1.504, "least_direct_gap_eV": 1.504, "vacuum_rise_from_far_to_facing_side_eV": 1.433, "before_relaxing": {"symbols": ["Se", "In", "Se", "In", "Se"], "cell": [[4.0348, 0.0, 0.0], [-2.0174, 3.494239, 0.0], [0.0, 0.0, 20.217328]], "positions": [[0.0, 0.0, 7.0], [0.0, 2.329493, 8.199109], [0.0, 2.329493, 10.819109], [2.0174, 1.164746, 12.018218], [0.0, 0.0, 13.217328]]}, "relaxed": {"symbols": ["Se", "In", "Se", "In", "Se"], "cell": [[4.032916, 0.0, 0.0], [-2.016458, 3.492607, 0.0], [0.0, 0.0, 20.744168]], "positions": [[0.0, 0.0, 7.0], [-0.0, 2.328405, 8.237844], [-0.0, 2.328405, 10.748834], [2.016458, 1.164202, 12.42927], [0.0, 0.0, 13.744168]]}}, "alignment": "type II, with electrons in In₂Se₃-oct and holes in PtSe₂, 0.56 eV apart", "barriers_from_first_into_second_eV": {"electron": -1.178, "hole": 0.941}, "stack": {"principal_strains": [[-0.0178, -0.0178], [0.0188, 0.0188]], "spacing_A": 3.444, "rigid_binding_meV_per_A2": 14.01, "rise_of_second_sheet_by_the_dipole_eV": 0.097, "before_relaxing": {"symbols": ["Se", "Pt", "Se", "Se", "Pt", "Se", "Se", "Pt", "Se", "Se", "Pt", "Se", "Se", "Pt", "Se", "Se", "Pt", "Se", "Se", "Pt", "Se", "Se", "Pt", "Se", "Se", "Pt", "Se", "Se", "In", "Se", "In", "Se", "Se", "In", "Se", "In", "Se", "Se", "In", "Se", "In", "Se", "Se", "In", "Se", "In", "Se", "Se", "In", "Se", "In", "Se", "Se", "In", "Se", "In", "Se", "Se", "In", "Se", "In", "Se"], "cell": [[10.870356, 0.0, 0.0], [-5.435177, 9.414005, 0.0], [0.0, 0.0, 26.672688]], "positions": [[-0.0, 2.092001, 7.0], [0.0, 0.0, 8.32626], [1.811725, 1.046, 9.65252], [-1.811726, 5.230003, 7.0], [-1.811726, 3.138002, 8.32626], [-0.0, 4.184002, 9.65252], [-3.623452, 8.368005, 7.0], [-3.623452, 6.276003, 8.32626], [-1.811726, 7.322004, 9.65252], [3.623452, 2.092001, 7.0], [3.623452, 0.0, 8.32626], [5.435177, 1.046, 9.65252], [1.811726, 5.230003, 7.0], [1.811726, 3.138002, 8.32626], [3.623451, 4.184002, 9.65252], [0.0, 8.368005, 7.0], [0.0, 6.276003, 8.32626], [1.811726, 7.322004, 9.65252], [7.246903, 2.092001, 7.0], [7.246904, 0.0, 8.32626], [9.058629, 1.046, 9.65252], [5.435178, 5.230003, 7.0], [5.435178, 3.138002, 8.32626], [7.246903, 4.184002, 9.65252], [3.623452, 8.368005, 7.0], [3.623452, 6.276003, 8.32626], [5.435177, 7.322004, 9.65252], [7.298086, 1.514858, 19.672688], [4.968724, 1.066572, 18.434844], [4.968724, 1.066572, 15.923854], [5.745178, 3.308002, 14.243418], [7.298086, 1.514858, 12.92852], [6.521632, 5.549431, 19.672688], [4.19227, 5.101145, 18.434844], [4.19227, 5.101145, 15.923854], [4.968724, 7.342575, 14.243418], [6.521632, 5.549431, 12.92852], [3.415816, 2.859716, 19.672688], [1.086454, 2.41143, 18.434844], [1.086454, 2.41143, 15.923854], [1.862908, 4.65286, 14.243418], [3.415816, 2.859716, 12.92852], [0.31, 0.17, 19.672688], [3.415816, 9.135719, 18.434844], [3.415816, 9.135719, 15.923854], [9.627448, 1.963144, 14.243418], [0.31, 0.17, 12.92852], [2.639362, 6.894289, 19.672688], [0.31, 6.446003, 18.434844], [0.31, 6.446003, 15.923854], [1.086455, 8.687433, 14.243418], [2.639362, 6.894289, 12.92852], [-0.466454, 4.204574, 19.672688], [8.074539, 3.756288, 18.434844], [8.074539, 3.756288, 15.923854], [-2.019361, 5.997718, 14.243418], [-0.466454, 4.204574, 12.92852], [-1.242908, 8.239147, 19.672688], [-3.57227, 7.790861, 18.434844], [-3.57227, 7.790861, 15.923854], [2.639362, 0.618286, 14.243418], [-1.242908, 8.239147, 12.92852]]}, "relaxed": {"symbols": ["Se", "Pt", "Se", "Se", "Pt", "Se", "Se", "Pt", "Se", "Se", "Pt", "Se", "Se", "Pt", "Se", "Se", "Pt", "Se", "Se", "Pt", "Se", "Se", "Pt", "Se", "Se", "Pt", "Se", "Se", "In", "Se", "In", "Se", "Se", "In", "Se", "In", "Se", "Se", "In", "Se", "In", "Se", "Se", "In", "Se", "In", "Se", "Se", "In", "Se", "In", "Se", "Se", "In", "Se", "In", "Se", "Se", "In", "Se", "In", "Se"], "cell": [[10.870356, 0.0, 0.0], [-5.435177, 9.414005, 0.0], [0.0, 0.0, 26.849882]], "positions": [[0.004443, 2.088591, 7.000334], [0.002272, 0.000173, 8.368314], [1.813619, 1.04556, 9.733919], [-1.819274, 5.226071, 7.000976], [9.060442, 3.133725, 8.36424], [0.008744, 4.182896, 9.708471], [-3.624292, 8.365026, 7.002546], [7.241247, 6.272801, 8.366847], [-1.819463, 7.311144, 9.721927], [3.63138, 2.086822, 7.003674], [3.622195, -0.001616, 8.370142], [5.431202, 1.043187, 9.737914], [1.815367, 5.229976, 7.0], [1.817639, 3.135709, 8.360655], [3.622689, 4.195186, 9.728074], [0.00052, 8.374736, 7.003015], [-0.002893, 6.276246, 8.355451], [1.802045, 7.326069, 9.718588], [7.243806, 2.095186, 7.004754], [7.247027, 0.004485, 8.369178], [9.066971, 1.043704, 9.734508], [5.429345, 5.225695, 7.003553], [5.435104, 3.137103, 8.374641], [7.252281, 4.179356, 9.732244], [3.623992, 8.375885, 7.002186], [3.623013, 6.281059, 8.365238], [5.432655, 7.326711, 9.735898], [7.298762, 1.514294, 19.849882], [4.96959, 1.068521, 18.648514], [4.967397, 1.067947, 16.127841], [5.747274, 3.308063, 14.458161], [7.298878, 1.517684, 13.161438], [6.522031, 5.550742, 19.847803], [4.192807, 5.099256, 18.648049], [4.191827, 5.099901, 16.126532], [4.973824, 7.343676, 14.459035], [6.52052, 5.554813, 13.164916], [3.415779, 2.85916, 19.849194], [1.087347, 2.412411, 18.648105], [1.084248, 2.411433, 16.125553], [1.867332, 4.650081, 14.465848], [3.413555, 2.850431, 13.167519], [0.310214, 0.169667, 19.846279], [3.414135, 9.137204, 18.648323], [3.41352, 9.136124, 16.125313], [9.624501, 1.956965, 14.462004], [0.307305, 0.168712, 13.162781], [2.640703, 6.894131, 19.846976], [0.31035, 6.44764, 18.647885], [0.308795, 6.446868, 16.126192], [1.089862, 8.69018, 14.462064], [2.650335, 6.886775, 13.179227], [-0.466309, 4.204553, 19.846753], [8.072505, 3.755757, 18.64843], [8.071148, 3.756275, 16.127545], [-2.023149, 6.002024, 14.46484], [-0.476982, 4.206104, 13.191569], [-1.242652, 8.239644, 19.847464], [-3.571212, 7.791631, 18.648216], [-3.573772, 7.792004, 16.124469], [2.637095, 0.618649, 14.459742], [-1.233951, 8.247338, 13.174985]]}}, "run_times": ["r²SCAN+rVV10 relaxation of a free sheet in VASP, on 9×9 k-points (3 atoms): 258 s on 16 vCPUs (Intel Xeon).", "r²SCAN and HSE06 bands of a free sheet in VASP, on 12×12 k-points, 2 runs (3 to 5 atoms): 101 to 525 s each on 16 vCPUs (AMD EPYC, Intel Xeon).", "r²SCAN bands of a free sheet with spin–orbit coupling in VASP, on 24×24 k-points, 2 runs (3 to 5 atoms): 111 to 746 s each on 16 vCPUs (AMD EPYC).", "r²SCAN+rVV10 relaxation of a free sheet in VASP, on 8×8 k-points (5 atoms): 721 s on 16 vCPUs (AMD EPYC).", "r²SCAN+rVV10 search for the stack's spacing in VASP, on 2×2 k-points (62 atoms): 3,050 s on 60 vCPUs (AMD EPYC).", "r²SCAN+rVV10 relaxation of the stack in VASP, on 2×2 k-points (62 atoms): 3,023 s on 60 vCPUs (Intel Xeon).", "r²SCAN+rVV10 energy and dipole of the stack in VASP, on 2×2 k-points (62 atoms): 584 s on 60 vCPUs (AMD EPYC).", "r²SCAN+rVV10 energy and dipole of the stack's lower sheet in VASP, on 2×2 k-points (27 atoms): 342 s on 60 vCPUs (Intel Xeon).", "r²SCAN+rVV10 energy and dipole of the stack's upper sheet in VASP, on 2×2 k-points (35 atoms): 273 s on 60 vCPUs (Intel Xeon)."]}